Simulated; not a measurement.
{"formula": "Cs3La2NpTe6", "space_group": "C2/m", "property": "magnetic ordering temperature, exchange couplings and magnons", "method": {"name": "r²SCAN+rVV10 fit to collinear orders' energies, with a classical Monte Carlo", "program": "The DFT code and UppASD 6.0.2", "known_error": "Our tests had too few crystals with such spins to give its error."}, "notes": ["These values belong to the calculated collinear order, which may well not be the real one, and another order would have others.", "The couplings are from the energies of collinear orders, with the relaxed crystal held. 10 runs were made, in cells of up to 24 atoms. The k-meshes have 12 points.", "The Curie–Weiss temperature is much rougher than an ordering temperature, and can have the wrong sign where couplings compete.", "With the same couplings, quantum spins S would have mean-field and Curie–Weiss temperatures (S + 1)/S times as large as these classical ones.", "The remaining notes are on the crystal's structure and ground state.", "A partly filled 5f shell has several states in r²SCAN, and a calculation can end in one that is up to 0.1 eV per atom above the lowest, with another gap and another ranking of the magnetic orders.", "The ground state's moments on neptunium are the spins alone, without the orbital moments that spin–orbit coupling brings. The real moments on neptunium, and their order, may be quite different, or they may vanish.", "Spin–orbit coupling, which is left out, splits the 5f bands of neptunium, and may change the band gap markedly.", "With moments on an open 5f shell, the gap in r²SCAN+rVV10 was typically one to two thirds of HSE06's in our tests, both without spin–orbit coupling, which may narrow them.", "r²SCAN+rVV10 can choose the wrong magnetic order, or give one to a crystal that really has none."], "caution": "Some of these results are doubtful; see the notes after them.", "structure": {"cell": {"a": 8.139, "b": 14.071, "c": 9.26, "beta": 106.94}, "sites": [["Cs", "2a", 0, 0, 0], ["Cs", "4g", 0, 0.3316, 0], ["La", "4h", 0, 0.1663, 0.5], ["Np", "2d", 0, 0.5, 0.5], ["Te", "4i", 0.2375, 0, 0.6981], ["Te", "8j", 0.2303, 0.336, 0.6974]], "relaxed_in": "r²SCAN+rVV10", "starting_structure": "a calculated one from the Alexandria database"}, "values": {"curie_temperature_K": null}, "ground_state": {"method": "r²SCAN+rVV10", "program": "dft", "energy_above_hull_meV_per_atom": 0, "magnetic_order": "ferromagnetic", "kind_of_order_is_decided_in_this_method": false}, "notes_on_the_results": {"notes": ["The fit is too poor for any of the figures below to be given as a value. Such a misfit comes from couplings of more than two spins, from orbitals that are filled differently in different orders, or from longer couplings than could be fitted.", "They are fitted to E = −Σ J e·e over pairs of unit vectors, so a positive J favours parallel spins. There are 3 couplings, out to 9.3 Å, which take in those of longer bonds. Of the couplings, 2 are too small to tell from none, and taken as none. The fit misses the energies by 0.02 meV per spin, where those energies span 0.15 meV per spin. The spins are Np 4.0 μB, by the orders' net moments. Spin–orbit coupling is left out, and the functional describes the f moments of Np badly, so what follows may be far from the truth.", "The chief couplings in meV, each with the first atom's number of such neighbours: Np–Np −0.03 (4 at 8.13 Å).", "All of one atom's couplings add up to: Np −0.13 meV.", "Cooled in UppASD, the model ends in a spiral or canted state, 0.13 meV per spin below this order. In that state the Np–Np pairs at 8.13 Å that are parallel in this order have a mean cosine of −1.00.", "In a classical Monte Carlo (UppASD) the cooled state orders at 0.21 K, against 0.50 K in mean field. That state isn't the collinear order that was calculated. In one direction its order has next to no stiffness, since its layers or chains are hardly coupled or since couplings cancel, and a lone layer or chain of such spins never quite orders. So the Monte Carlo's figure is only an estimate: the temperature at which the order spreads across the finite sample that was simulated, or across one of its layers. Whether and where the real crystal orders would depend on its anisotropy and on quantum fluctuations, which are left out. The Curie–Weiss temperature is −0.50 K for these classical spins.", "The remaining notes are on the crystal's structure and ground state.", "The magnetic order is undecided, since the lowest states are too close to rank with confidence. The spins lie 8.1 Å or more apart and hardly couple, so they would be paramagnetic at all but the lowest temperatures.", "The gap depends on the order: in r²SCAN+rVV10 and on the same k-points, another state, with opposed spins and no net moment, has a gap that is 0.13 eV wider."]}, "run_times": {"this_property": ["r²SCAN+rVV10 single point, 10 runs (24 atoms, 12 k-points, spin-polarised): 2.2 to 4.0 min each on 16 vCPUs (Intel Xeon), summing to 28 min.", "UppASD, classical Heisenberg Monte Carlo temperature scan with the model's ground state (1 spin and 2 couplings per cell, supercells of some thousands of spins): 54 s on 16 vCPUs (AMD EPYC).", "Together these used 7.8 vCPU-hours."]}}